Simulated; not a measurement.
{"formula": "BaSr4O5", "space_group": "C2/m", "property": "Seebeck coefficient against doping and temperature", "of": {"carriers": "holes"}, "method": {"name": "Boltzmann equation at a constant relaxation time, on HSE06's bands with spin–orbit coupling, as our own script fitted them to its levels and r²SCAN's", "program": "The DFT code and BoltzTraP2 26.3.1"}, "notes": ["BoltzTraP2 interpolated the bands from 361 k-points that symmetry leaves distinct, and misses further points near the edges by about 2 meV.", "Each mass is that of one parabolic band with as many holes and the same conductivity or Seebeck coefficient.", "The values without an axis are for grains of all orientations side by side. In so low a symmetry the axes are the conductivity's principal ones, which are found anew at each doping and temperature.", "While one sign of carrier conducts, the coefficient depends on how the relaxation time changes with energy, and not on its length. The second set of values has scattering in proportion to the density of states, which in doped crystals missed measurements by more, nearly always falling short, and sometimes had the wrong sign.", "Doping only moves the Fermi level in the static crystal's bands, which is crude at 10²¹ per cm³. Phonon drag and polarons are left out, and whether the crystal can be so doped or so heated isn't calculated.", "The remaining notes are on the crystal's structure and ground state.", "The gap in r²SCAN is typically 20 to 30% too narrow, by our tests."], "caution": "Some of these results are doubtful; see the notes after them.", "values": {"net_doping_per_cm3": [1e+18, 1e+19, 1e+20, 1e+21], "seebeck_coefficient_microvolt_per_K": {"300 K": [698, 501, 309, 152], "600 K": [813, 615, 418, 226], "900 K": [866, 668, 470, 274]}, "seebeck_coefficient_with_scattering_by_density_of_states_microvolt_per_K": {"300 K": [591, 393, 201, 45], "600 K": [720, 521, 324, 138], "900 K": [793, 594, 397, 204]}, "seebeck_coefficient_by_axis_microvolt_per_K": {"best conducting": {"300 K": [705, 508, 316, 155], "600 K": [817, 619, 421, 230], "900 K": [868, 669, 471, 275]}, "second": {"300 K": [689, 491, 299, 142], "600 K": [817, 618, 421, 231], "900 K": [867, 669, 470, 274]}, "third": {"300 K": [700, 502, 312, 159], "600 K": [805, 607, 409, 218], "900 K": [864, 666, 468, 274]}}, "conductivity_over_relaxation_time_1e18_per_ohm_m_s": {"300 K": [0.011, 0.11, 1.1, 8.6], "600 K": [0.0059, 0.059, 0.58, 5.2], "900 K": [0.0039, 0.039, 0.39, 3.6]}, "conductivity_over_relaxation_time_by_axis_1e18_per_ohm_m_s": {"best conducting": {"300 K": [0.013, 0.13, 1.3, 10], "600 K": [0.0071, 0.071, 0.7, 6.4], "900 K": [0.0048, 0.048, 0.47, 4.5]}, "second": {"300 K": [0.011, 0.11, 1.1, 7.9], "600 K": [0.0055, 0.055, 0.54, 4.9], "900 K": [0.0036, 0.036, 0.36, 3.4]}, "third": {"300 K": [0.0098, 0.098, 0.94, 7.5], "600 K": [0.0051, 0.051, 0.5, 4.4], "900 K": [0.0033, 0.033, 0.32, 3.0]}}, "fermi_level_below_the_valence_band_top_eV": {"300 K": [-0.14, -0.08, -0.02, 0.05], "600 K": [-0.37, -0.25, -0.13, -0.01], "900 K": [-0.62, -0.44, -0.27, -0.08]}, "conductivity_mass_in_electron_masses": {"300 K": [2.5, 2.5, 2.6, 3.3], "600 K": [4.8, 4.8, 4.8, 5.4], "900 K": [7.2, 7.3, 7.3, 7.7]}, "seebeck_mass_in_electron_masses": {"300 K": [4.9, 4.9, 5.1, 6.2], "600 K": [6.0, 6.0, 6.0, 6.0], "900 K": [6.0, 6.0, 6.0, 6.0]}, "highest_power_factor_over_relaxation_time_1e10_W_per_m_K2_s": {"300 K": 20, "600 K": 27, "900 K": 27}, "doping_at_that_power_factor_per_cm3": {"300 K": 1e+21, "600 K": 1e+21, "900 K": 1e+21}, "seebeck_coefficient_at_that_power_factor_microvolt_per_K": {"300 K": 152, "600 K": 226, "900 K": 274}, "gap_of_these_bands_eV": 4.36}, "structure": {"cell": {"a": 12.295, "b": 3.698, "c": 9.095, "beta": 119.55}, "sites": [["Ba", "2a", 0, 0, 0], ["Sr", "4i", 0.1982, 0, 0.7963], ["Sr", "4i", 0.399, 0, 0.5952], ["O", "2c", 0, 0, 0.5], ["O", "4i", 0.2038, 0, 0.309], ["O", "4i", 0.3943, 0, 0.108]], "relaxed_in": "r²SCAN", "starting_structure": "a calculated one from the Alexandria database"}, "ground_state": {"method": "r²SCAN", "program": "dft", "energy_above_hull_meV_per_atom": 17, "magnetic_order": "none"}, "notes_on_the_results": {"notes": ["The bands are r²SCAN's, corrected by a fit to HSE06's own levels at 50 k-points. Near the edges the fit misses a point that is left out of it by about 2 meV, on average.", "The bands have a gap of 4.36 eV, against a gap of 3.38 eV in r²SCAN with spin–orbit coupling.", "Within 0.3 eV of their top, the valence bands have maxima at the zone-boundary point k = (0.5, 0.5, 0) (2 valleys), at the zone-boundary point k = (1, 0, 0) (one valley, 0.05 eV lower), at Γ (one valley, shared by 2 bands, 0.06 eV lower), at the zone-boundary point k = (0.5, 0.5, 0) (2 valleys, 0.08 eV lower) and further off at other points. Here k is in the reciprocal axes of the conventional cell. Valleys with a barrier of under 15 meV between them count as one.", "The highest power factor is sought among the dopings of 10¹⁷ to 10²¹ per cm³ that give the coefficient the carriers' own sign, and leave the Fermi level within 0.5 eV of the gap. At 300, 600 and 900 K it is still rising at one of those limits."], "on_the_method": {"known_error": "In our only tests with gaps over 1 eV in r²SCAN, on three oxides and TiCoSb, whose gaps reach 2.2 eV, it fell short of all 14 measured coefficients, typically by a third."}}, "run_times": {"this_property": ["r²SCAN+SOC single point with band energies, 6 runs (10 atoms, 54 k-points): from 8 s (bands at 14 k-points) to 23 s (bands at 126 k-points) on 16 vCPUs (AMD EPYC), summing to 93 s.", "Gaussian-process model of a hybrid's correction to the bands, 3 runs: 2 to 3 s each on 4 vCPUs (AMD EPYC), summing to 8 s.", "HSE06+SOC single point with band energies, 2 runs (10 atoms, 30 k-points, light settings): 87 s (bands at 17 k-points) and 1.8 min (bands at 21 k-points) on 16 vCPUs (AMD EPYC).", "BoltzTraP2, band interpolation and Boltzmann transport (10 atoms, 14 bands, 361 irreducible k-points): 6 s on 4 vCPUs (AMD EPYC).", "BoltzTraP2, band interpolation and search for valleys (10 atoms, 14 bands, 361 irreducible k-points): 4 s on 4 vCPUs (AMD EPYC).", "Together these used 78 vCPU-minutes."]}}